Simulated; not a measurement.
{"formula": "EuGa2", "space_group": "Imma", "property": "magnetic ordering temperature, exchange couplings and magnons", "method": {"name": "r²SCAN+U (U = 5.4 eV on Eu) linear response, with a classical Monte Carlo", "program": "The DFT code and UppASD 6.0.2"}, "notes": ["These values belong to the calculated collinear order, which may well not be the real one, and another order would have others.", "The spins are turned slightly, with all the electrons free to relax, and the energy is mapped on E = −Σ J e·e over pairs of unit vectors, so a positive J favours parallel spins.", "The model leaves out anisotropy, which can hold a collinear order against a small gain.", "The Curie–Weiss temperature is much rougher than an ordering temperature, and can have the wrong sign where couplings compete.", "A coupling's neighbours are the number of such pairs that an atom of its first site has, on average.", "The remaining notes are on the crystal's structure and ground state.", "A real form can lie above another if it is made at high pressure or temperature. DFT can also misrank two forms, as r²SCAN puts rutile above anatase, and hcp Co above bcc.", "r²SCAN puts Eu's filled 4f levels too high, which narrows the gap of a compound of divalent Eu or closes it, and its volume can be 5% too small.", "r²SCAN can choose the wrong magnetic order in a metal."], "caution": "Some of these results are doubtful; see the notes after them.", "structure": {"cell": {"a": 4.558, "b": 7.525, "c": 7.654}, "sites": [["Eu", "4e", 0, 0.25, 0.0442], ["Ga", "8h", 0, 0.0609, 0.6616]], "relaxed_in": "r²SCAN", "starting_structure": "a measured one from the Crystallography Open Database"}, "values": {"curie_temperature_K": null, "mean_field_temperature_K": null, "curie_weiss_temperature_K": 37, "model_keeps_the_order": false, "magnon_bandwidth_meV": null, "mean_spins_with_what_they_induce_μB": {"Eu": 7.09}, "chief_couplings": [{"pair": "Eu–Eu", "distance_Å": 3.82, "neighbours": 2, "J_meV": 1.18}, {"pair": "Eu–Eu", "distance_Å": 3.89, "neighbours": 2, "J_meV": 4.06}, {"pair": "Eu–Eu", "distance_Å": 4.56, "neighbours": 2, "J_meV": -0.32}, {"pair": "Eu–Eu", "distance_Å": 5.83, "neighbours": 8, "J_meV": 1.09}, {"pair": "Eu–Eu", "distance_Å": 5.95, "neighbours": 4, "J_meV": 1.03}, {"pair": "Eu–Eu", "distance_Å": 8.47, "neighbours": 4, "J_meV": -0.65}, {"pair": "Eu–Eu", "distance_Å": 9.14, "neighbours": 2, "J_meV": -0.68}, {"pair": "Eu–Eu", "distance_Å": 9.14, "neighbours": 4, "J_meV": -0.04}]}, "ground_state": {"method": "r²SCAN", "program": "dft", "energy_above_hull_meV_per_atom": 7, "magnetic_order": "ferromagnetic"}, "notes_on_the_results": {"notes": ["Europium's couplings are weak, so they can be sensitive to the PAW data, to the U, and to the orbitals on which that acts, which here are orthogonalised pseudo-atomic ones.", "In this calculation it is a metal.", "All of one atom's couplings add up to: Eu +9.66 meV. The model fades them out between 12 and 24 Å, and each sum is of the faded ones, though the chief couplings are given whole. Couplings that aren't listed change these sums markedly.", "Cooled in UppASD, the model ends in a spiral with a period of about 20 Å, 4.2 meV per spin below this order. That gain is 46.6% of the cooled state's energy. In that state the Eu–Eu pairs at 5.83 Å that are parallel in this order have a mean cosine of +0.42, and the Eu–Eu pairs at 8.47 Å that are parallel in this order have a mean cosine of −0.54.", "In a classical Monte Carlo (UppASD) the cooled state orders at 43 K, against 70 K in mean field. Since that state isn't the collinear order that was calculated, neither of its temperatures is given as a value. Couplings from small turns may not hold so far from the calculated order, so they suggest only that turning some spins would lower it.", "The response is on a k-mesh of 1,152 points, with a smearing of 0.1 eV.", "A metal's distant couplings converge slowly. In our test on 142 metals of up to 16 atoms, by the force theorem, a k-mesh 1.5 times as fine, with the couplings faded out by 36 Å, changed the mean-field temperature by a median 1%. It changed those stiffnesses and magnon speeds that we would give as values by a median 3%, and one in ten by over 14%, and it reversed the order's stability against small turns in 9 of the metals.", "The remaining notes are on the crystal's structure and ground state.", "The crystal lies 7 meV per atom above another structure of this formula, one from the Materials Project in space group P6/mmm."]}, "run_times": {"this_property": ["r²SCAN+U single point (6 atoms, 108 k-points, spin-polarised, light settings): 9 s on 4 vCPUs (AMD EPYC).", "r²SCAN+U single point with exchange couplings (6 atoms, 1,152 k-points, spin-polarised): 8.0 min on 16 vCPUs (Intel Xeon).", "UppASD, classical Heisenberg Monte Carlo temperature scan with the model's ground state (2 spins and 878 couplings per cell, supercells of some thousands of spins): 13 min on 2 vCPUs (AMD EPYC).", "Together these used 2.6 vCPU-hours."]}}